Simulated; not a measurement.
{"formula": "LaCu11Al", "space_group": "C2/m", "property": "optical response and colour of a metal", "method": {"name": "r²SCAN", "program": "dft", "known_error": "In our tests on 21 metals, its reflectance near 633 nm missed the measured one by 4 percentage points in the median, but by 19 to 28 in copper, TiN and AuAl₂, and in an earlier test by 38 in VN."}, "notes": ["The spectrum is that of independent particles, without local fields or spin–orbit coupling. The free electrons' damping isn't calculated, but taken as 0.1 eV. The transitions between bands are smeared by 0.1 eV, and their lifetimes, which would smooth peaks and dips, are left out.", "A reflectance is a flat surface's at normal incidence, and the colour is that of its mirror reflection in daylight. They and ε are means over polarisations. The film is free-standing and has that mean ε, and the sunlight is AM1.5G. The sphere is far smaller than the wavelength, and a value for a range is a mean over photon energy.", "r²SCAN puts the filled d bands of Cu too high, so any transitions from them begin too low, in a true metal by some tenths of an eV. r²SCAN misplaces the f levels of La, so the transitions from or to them are unreliable.", "The lowest plasmon is taken as the first energy at which ε₁ rises through zero with an ε₂ under 2, or under 5 if that zero is sharp. The strongest peak of energy loss can lie far higher. Over 8 eV ε₁ often grazes zero, so the plasmon can be many eV wide, and another zero could have counted. Its energy hasn't been tested against measurement."], "structure": {"cell": {"a": 4.828, "b": 11.835, "c": 6.636, "beta": 110.93}, "sites": [["La", "2a", 0, 0, 0], ["Cu", "2c", 0, 0, 0.5], ["Cu", "4e", 0.25, 0.25, 0], ["Cu", "8j", 0.1146, 0.383, 0.2324], ["Cu", "8j", 0.1715, 0.1799, 0.3549], ["Al", "2d", 0, 0.5, 0.5]], "relaxed_in": "r²SCAN", "starting_structure": "a calculated one from the Alexandria database"}, "values": {"unscreened_plasma_energy_of_free_electrons_eV": 4.33, "least_unscreened_plasma_energy_over_polarisations_eV": 3.55, "polarisation_of_plasmon_and_onset": "in the direction in which the crystal conducts best", "lowest_plasmon_eV": 12.37, "interband_onset_eV": null, "reflectance_percent": {"450 nm": 55, "550 nm": 61, "633 nm": 71, "650 nm": 73}, "permittivity_at_633_nm": {"ε1": -13, "ε2": 14}, "interband_ε2": {"0.5 eV": 113, "0.75 eV": 86, "1 eV": 53, "1.25 eV": 40, "1.5 eV": 26, "2 eV": 14, "3 eV": 12, "5 eV": 5.6}, "plasmonic_quality_−ε1/ε2_at_633_nm": 0.88, "colour_CIELAB": {"L*": 83, "a*": 5, "b*": 6, "C*": 8}, "sunlight_absorbed_by_an_opaque_piece_percent": 30, "daylight_through_a_10_nm_film_percent": 30, "width_of_hyperbolic_range_eV": 0.0, "absorption_of_a_small_sphere_in_water_um2_per_um3": {"400 to 700 nm": 19, "700 to 1350 nm": 2.9}, "mean_interband_ε2_from_800_to_2500_nm": 61}, "ground_state": {"method": "r²SCAN", "program": "dft", "energy_above_hull_meV_per_atom": 40, "magnetic_order": "none"}, "notes_on_the_results": {"notes": ["The free electrons' plasma energy is 4.33 eV (4.8 nearly perpendicular to the ab plane, 4.6 along b and 3.6 at 7° from a). The plasmon is given for light polarised in the direction in which the crystal conducts best. With the transitions between bands, the lowest plasmon lies at 12.37 eV, where that polarisation's ε₁ rises through zero and ε₂, with the free electrons' part, is 1.4.", "For light polarised in the direction in which the crystal conducts best, the ε₂ of the transitions between bands is already over 1 at 0.3 eV, the lowest energy that is looked at, so no onset is given. A clear window, in which it stays under 1 just above the plasmon, is looked for only where the plasmon lies under 5 eV.", "At 633 nm, by axis, ε is −14 + 9.8i along b, −14 + 12i nearly perpendicular to the ab plane and −9.4 + 21i at 9° from a. Depending on the polarisation, the reflectance runs from 65 to 77%, a contrast of 12 points.", "The absorption of a small sphere of it in water has no strong, clear peak between 0.5 and 5 eV, but rises to 85 μm² per μm³ by 5 eV. The sphere's plasmon needs ε₁ near −3.5 and a small ε₂.", "From 0.50 eV to 1.16 eV, ε₁ is negative for one polarisation and positive for another. But to count as hyperbolic it has to be larger in size than ε₂ in both, and no such range is 0.05 eV wide. Within that stretch it comes nearest at 0.63 eV, where ε is −56 + 115i at 5° from c and 11 + 70i nearly perpendicular to the bc plane."]}, "run_times": {"this_property": ["r²SCAN single point with independent-particle optics (13 atoms, 375 k-points, 181 bands, k·p interpolation between the k-points): 60 s on 16 vCPUs (AMD EPYC)."]}}